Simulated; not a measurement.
{"formula": "BaSnRuO6", "space_group": "P-31c", "property": "magnetic ground state among collinear orders", "method": {"name": "r²SCAN", "program": "dft", "known_error": "On insulators without a U in our tests, it told rightly whether a magnet has a net moment or is an antiferromagnet in 124 of 135, missed measured ordered moments by 0.4 μB on average, and gave an order to 9 of 22 that really have none. Its competing phases and elements may have used any of our builds. Put on one zero, their energies agreed within 0.13 meV per atom in nine of ten, but about one magnetic run in fifty ended in another state."}, "notes": ["The moments are spins alone, and a site's is that within a sphere whose radius is about 0.4 of its atom's shortest bond. That holds only a third to three quarters of a 4d or 5d ion's spin.", "The values with spin–orbit coupling rest on a further run, with no atom moved and the spins started along c. All the others leave it out.", "The magnetic orders were compared without spin–orbit coupling, which is strong on Ru, and can change which is lowest."], "caution": "Some of these results are doubtful; see the notes after them.", "values": {"magnetic_order": "antiferromagnetic", "kind_of_order_is_decided_in_this_method": true, "net_moment_μB_per_formula_unit": 0.0, "site_moments_μB": {"Ru": [0.97, -0.97], "O": [0.13, -0.13, 0.08, -0.08, 0.0]}, "with_spin_orbit": {"sizes_of_spin_moments_μB": {"Ru": 0.96}}, "without_it_on_the_same_k_points": {"sizes_of_spin_moments_μB": {"Ru": 0.97}}, "list_of_orders": [{"order": "parallel spins", "energy_meV_per_magnetic_atom": 0}, {"order": "spins opposed in none of the Ru–Ru pairs at 5.34 Å and half at 6.46 Å", "energy_meV_per_magnetic_atom": 6.7}, {"order": "spins opposed in 2/3 of the Ru–Ru pairs at 5.34 Å and 2/3 at 6.46 Å", "energy_meV_per_magnetic_atom": 8.0}, {"order": "spins opposed in 2/3 of the Ru–Ru pairs at 5.34 Å and half at 6.46 Å", "energy_meV_per_magnetic_atom": 13.5}, {"order": "the ground state's order (spins opposed in 2/3 of the Ru–Ru pairs at 5.34 Å and 1/3 at 6.46 Å)", "energy_meV_per_magnetic_atom": 19.2}]}, "structure": {"cell": {"a": 5.354, "c": 11.311}, "sites": [["Ba", "2b", 0, 0, 0], ["Sn", "2c", "1/3", "2/3", 0.25], ["Ru", "2d", "2/3", "1/3", 0.25], ["O", "12i", 0.0203, 0.4035, 0.6513]], "relaxed_in": "r²SCAN", "starting_structure": "a calculated one from the Alexandria database"}, "ground_state": {"method": "r²SCAN", "program": "dft", "energy_above_hull_meV_per_atom": 86}, "notes_on_the_results": {"notes": ["By their coarse meshes of k-points, the list's energies can be several meV off.", "In a separate calculation of its elastic constants at 0 K, a strain lowered the structure's energy, so it came out mechanically unstable. These values are for it undistorted.", "Spins are opposed in 2/3 of the Ru–Ru pairs at 5.35 Å and in 1/3 at 6.45 Å. The spins form (100) layers 1.6 to 3.1 Å apart, two up and two down.", "This is the lowest state found from nine collinear starts. The list's distances and energies, per Ru, are from rougher runs with fewer k-points, on the structure to which parallel spins first relaxed. With the two compared states relaxed and with the full k-points, this state lies 12.2 meV per Ru below parallel spins. The list leaves out further states, from +14.9 up.", "The starting structure's symmetry leaves electrons in a partly filled degenerate level, which this order's lower symmetry splits. Parallel spins weren't found with the same distortion, so the small difference between the two may hold more than a coupling of the spins.", "In its magnetic order, a distortion strains the crystal by up to 2.4% and shifts atoms by up to 0.06 Å, which is averaged out in the structure that is given. Before that averaging, Ru has 6 O (2 at 1.86, 2 at 1.94 and 2 at 1.95 Å).", "Without a U, the gap in r²SCAN of a compound with moments on an open d shell can be several times too narrow."]}}